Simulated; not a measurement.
{"formula": "Ca8Ga2Si", "space_group": "C2/m", "property": "electric field gradients and quadrupole couplings", "method": {"name": "r²SCAN", "program": "dft", "known_error": "These runs use the DFT code's usual PAW data, as the ground state did."}, "notes": ["The gradients are for atoms at rest. Vzz is the tensor's principal value of largest size. A coupling is the size of eQVzz/h, for the isotope's tabulated quadrupole moment Q (Stone, IAEA, INDC(NDS)-0833, 2021). A site's number counts its element's sites in the structure's order.", "The gradients are those of the magnetic state, whose order, uneven filling of the orbitals or slight distortion can give a site a gradient or an asymmetry that the structure's symmetry forbids. Where it makes a site's atoms differ, the largest is given. An NQR line leaves out the hyperfine field of that order, which would split it."], "caution": "Some of these results are doubtful; see the notes after them.", "structure": {"cell": {"a": 18.584, "b": 5.221, "c": 7.268, "beta": 109.15}, "sites": [["Ca", "4i", 0.0951, 0, 0.4373], ["Ca", "4i", 0.1645, 0, 0.9594], ["Ca", "4i", 0.2919, 0, 0.6886], ["Ca", "4i", 0.4714, 0, 0.2066], ["Ga", "4i", 0.3201, 0, 0.3002], ["Si", "2a", 0, 0, 0]], "relaxed_in": "r²SCAN", "starting_structure": "a calculated one from the Alexandria database"}, "values": {"sites": {"Ca1": {"Vzz_1e21_V_per_m2": 2.16, "asymmetry": 0.87, "isotope": "43Ca", "quadrupole_coupling_size_MHz": 2.13, "highest_NQR_line_MHz": 0.42}, "Ca2": {"Vzz_1e21_V_per_m2": -0.58, "asymmetry": 0.53, "isotope": "43Ca", "quadrupole_coupling_size_MHz": 0.567, "highest_NQR_line_MHz": 0.118}, "Ca3": {"Vzz_1e21_V_per_m2": 1.4, "asymmetry": 0.58, "isotope": "43Ca", "quadrupole_coupling_size_MHz": 1.38, "highest_NQR_line_MHz": 0.285}, "Ca4": {"Vzz_1e21_V_per_m2": 1.99, "asymmetry": 0.35, "isotope": "43Ca", "quadrupole_coupling_size_MHz": 1.96, "highest_NQR_line_MHz": 0.416}, "Ga": {"Vzz_1e21_V_per_m2": -4.81, "asymmetry": 0.83, "Vzz_axis": "along b", "isotope": "69Ga", "quadrupole_coupling_size_MHz": 19.9, "highest_NQR_line_MHz": 11.0}, "Si": {"Vzz_1e21_V_per_m2": 1.57, "asymmetry": 0.61}}}, "ground_state": {"method": "r²SCAN", "program": "dft", "energy_above_hull_meV_per_atom": 40, "magnetic_order": "ferromagnetic"}, "notes_on_the_results": {"notes": ["By Löwdin's projections in the DFT code, Ga's p orbital along the axis of Vzz holds 1.10 electrons, and the two across it 1.00 each on average. These counts move charge from anions to cations, so they compare only between sites with like neighbours, and to about 0.03 electron. In our tests an imbalance of under 0.2 electron followed the gradient poorly.", "At Ca1, Ca2, Ca3, Ca4 and Si, a coarser mesh of k-points may change the gradient by up to a quarter, or by 0.04 × 10²¹ V/m² where it is small.", "Where the asymmetry is near 1, Vzz's sign and axis say little.", "The remaining notes are on the crystal's structure and ground state.", "DFT often gives a metal weak moments that the real one lacks, so this one's may not be real."]}, "run_times": {"this_property": ["r²SCAN single point with electric field gradients (11 atoms, 576 k-points, spin-polarised): 94 s on 16 vCPUs (Intel Xeon).", "r²SCAN single point with electric field gradients on a coarser k-mesh as a check (11 atoms, 315 k-points, spin-polarised): 59 s on 16 vCPUs (Intel Xeon).", "r²SCAN single point, 2 runs (11 atoms, 315 k-points, spin-polarised): 61 s to 2.3 min each on 16 vCPUs (AMD EPYC).", "Together these used 93 vCPU-minutes."]}}